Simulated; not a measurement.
{"formula": "HfS2", "space_group": "R-3m", "property": "point defect", "of": {"defect": "interstitial S"}, "method": {"name": "r²SCAN+rVV10 supercell at one k-point, searched from several starting structures in PBEsol, corrected for its size, and set against HSE06's band edges", "program": "VASP 6.6.1, with our DFT code for the band edges and the permittivity, and pydefect 0.10.1 for the correction", "known_error": "This sort of defect wasn't checked systematically, but donors' levels deeper than 0.1 eV were 0.4 eV from measured ones on average, and anion vacancies' 0.6 eV; formation energies were 0.5 eV off for Schottky and Frenkel pairs, nearly all in halides, and a like calculation of neutral oxygen vacancies was 0.8 eV off."}, "notes": ["Charges from +2 to −2 were calculated, in a supercell of 48 atoms whose images lie 9.6 Å apart. There, at one mean-value k-point, away from Γ, VASP relaxed 19 defect structures with PBEsol, and then, with r²SCAN+rVV10, the best at each charge that the defect held. A relaxation stops, often at its first step in the second functional, once it is predicted to gain under 4 meV more in the first or 8 meV in the second, and that gain is counted. One that runs out of steps may have up to 50 meV left. The size correction (after Kumagai and Oba) uses a static permittivity of 5 to 36 by axis.", "The remaining notes are on the crystal's structure and ground state.", "The gap in r²SCAN+rVV10 is typically 20 to 30% too narrow, by our tests."], "caution": "Some of these results are doubtful; see the notes after them.", "values": {"host_band_gap_eV": 1.82, "stable_charges": [2, 0, -2], "transition_levels": [{"charges": "+2/0", "above_valence_band_eV": 0.53, "below_conduction_band_eV": 1.29}, {"charges": "0/-2", "above_valence_band_eV": 1.78, "below_conduction_band_eV": 0.03}], "formation_energy_with_fermi_level_at_valence_band_top_eV": {"+2": 0.36, "+1": 1.17, "0": 1.42, "-1": 3.9, "-2": 4.99}, "formation_energy_with_fermi_level_in_mid_gap_eV": 1.42, "growth_for_these_energies": {"favours_the_defect": "most", "chemical_potentials_from_elements_at_0_K_eV": {"S": -0.17}, "in_equilibrium_with": ["solid HfS₃ from the Materials Project"]}, "opposite_growth": {"chemical_potentials_from_elements_at_0_K_eV": {"S": -1.84}, "in_equilibrium_with": ["solid Hf₅S₈ (structure by analogy)"], "adds_to_formation_energy_eV": 1.68}, "capture_of_a_carrier": {"charge_before": 2, "captures": "electron", "zero_phonon_line_eV": 1.01, "relaxation_energy_eV": 0.9, "mean_phonon_energy_meV": 22, "huang_rhys_factor": null, "classical_barrier_to_nonradiative_capture_eV": 0.0, "emission_peak_if_radiative_eV": null, "emission_width_at_300_K_eV": null}}, "structure": {"cell": {"a": 3.632, "c": 35.655}, "sites": [["Hf", "6c", 0, 0, 0.0824], ["S", "6c", 0, 0, 0.2106], ["S", "6c", 0, 0, 0.3755]], "relaxed_in": "r²SCAN+rVV10", "starting_structure": "a calculated one from the Alexandria database"}, "ground_state": {"method": "r²SCAN+rVV10", "program": "our DFT code", "energy_above_hull_meV_per_atom": 0, "magnetic_order": "none"}, "notes_on_the_results": {"notes": ["Aligned by the mean electrostatic potential, HSE06's valence-band top lies 0.31 eV below r²SCAN+rVV10's, and its conduction-band bottom 0.19 eV above r²SCAN+rVV10's, whose gap is 1.32 eV with the supercell's settings. These values leave out spin–orbit coupling, which hardly changes the ground state's gap. Unless it is said below, a deep level stays put while those edges move, so its depth changes by that edge's shift.", "The level (+2/0) takes more than one electron at once (negative U), and there the charge +1 lies 0.27 eV higher. The level (0/−2) takes more than one electron at once (negative U), and there the charge −1 lies 0.69 eV higher.", "At a charge of −2, it has 3 Hf at 2.54 Å and 3 S at 2.66 Å. At a charge of 0, it has 1 S at 2.06 Å, and one S atom has moved 1.1 Å away from it. At a charge of +2, it has 2 S at 2.07 to 2.14 Å.", "From its element at 0 K, whatever else that would form, it costs 0.16 eV less.", "At a charge of +2 the defect can capture an electron from the conduction-band bottom, which frees 1.01 eV. The atoms then move, by 16.2 amu^½ Å in mass-weighted distance, and give 0.90 eV to phonons, so the emission peaks at 0.11 eV. Of that relaxation, 0.07 eV is the correction for the cell's size, mostly for the ions' polarisation beyond it. The motion and its forces are only those within the cell. By the forces that set off that motion, the phonons' mean energy is 22 meV, and so the Huang–Rhys factor is 41. That makes the band 0.33 eV wide at half its height in the cold, and 0.52 eV at 300 K. The two states' parabolas cross 0.00 eV up, which is the classical barrier to capture without light. Any error in HSE06's gap passes into these energies. This capture is at the level (+2/+1), 0.80 eV above the valence-band top and 1.01 eV below the conduction-band bottom. That isn't among the levels above, since the state at a charge of +1 misses being stable by 0.27 eV where it comes nearest. In that state, with one unpaired electron and 47% of the atoms' spin on two S, it has 1 S at 2.02 Å, and one S atom has moved 1.2 Å away from it. Stiff modes rule the phonons' mean energy, and far softer ones the atoms' motion, so that Huang–Rhys factor can't be trusted. By these energies so much of what the capture frees goes to phonons that it would hardly give light, so its peak and width are only for information. In our tests in GaN, this method's emission peaks were 0.15 to 0.9 eV too low.", "At a charge of +2 and 0 at least one starting structure didn't settle, or rearranged the whole cell, and is left out. That near the conduction-band bottom, and at so high a charge, (0/−2) may not lie in the gap at all, given the error of the correction for the cell's size. Not every starting structure settled in the search for a distortion that traps a hole at a charge of −2, so a lower state at a charge of −1 may have been missed.", "These further numbers aren't settled. At a charge of −1 the search for a trapped hole found one that is bound by 0.90 eV, but its level reached the gap's other edge, where this method can't follow it. The distortion that traps the hole costs 0.39 eV, so that its light would peak at 0.54 eV.", "The level (0/−2) lies inside r²SCAN's own conduction band, and would leave the gap if it moved with that edge to HSE06's. Each charge's spin was chosen in PBEsol, at a k-point that splits degenerate levels, so a higher one may be the true one. Only its likeliest places were calculated, so a lower one may have been missed. Only the nearest neighbours are listed, so longer bonds may be left out."]}, "run_times": {"this_property": ["Our DFT code, r²SCAN single point, 2 runs (6 atoms): 6 s (100 k-points) and 9 s (338 k-points) on 4 vCPUs (AMD EPYC).", "Our DFT code, r²SCAN single point with band energies, 4 runs (6 atoms): from 6 s (100 k-points, bands at 39 k-points) to 9 s (100 k-points, bands at 61 k-points) on 4 vCPUs (AMD EPYC), summing to 29 s.", "Our DFT code, HSE06 single point with band energies, 2 runs (6 atoms, 128 k-points): 23 s (bands at 1 k-point) and 40 s (bands at 2 k-points) on 16 vCPUs (AMD EPYC).", "Our DFT code, r²SCAN DFPT Γ-point phonons, permittivity and Born charges with their ground state (6 atoms, 128 k-points, further k-points of its own for the field's response): 25 s on 16 vCPUs (AMD EPYC).", "pydefect, finite-size charge corrections, 23 runs: 2 to 6 s each on 4 vCPUs, summing to 73 s.", "Its runs, timed or not, include those on the perfect crystal, and any on an element, but not those behind its hull of competing phases."]}}